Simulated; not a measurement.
{"formula": "NbAuGa", "space_group": "P2_1/m", "property": "orbital make-up of the electronic states", "method": {"name": "r²SCAN, with Löwdin's projections of the states", "program": "our DFT code", "known_error": "In our tests on 61 crystals, our DFT code and VASP agreed within 0.05 eV on a centre and 1 point on a share nine times in ten, but another choice of orbitals often changes a share by 10 to 60% of itself, and typically moves a centre by 0.1 eV, or by 0.3 for an early metal's d and 0.7 for a metal's p."}, "notes": ["Our DFT code projects the states on free atoms' orbitals, made orthogonal by Löwdin's method, and our own script averages over energy, so counts and shares are approximate.", "A shell's centre is the mean energy of the middle 80% of its filled states, over all its element's atoms, and its marks are the means around their 10% and 90% points. Its count includes its share of the bonds, so a formally empty shell has one too.", "Energies are from the Fermi level, and states are counted down to −12 eV, or −17 for Nb 4d, Ga 4s and Ga 4p. A shell may have gaps between its marks, so its centre is a mean and needn't be a level. Weight in a distant band can pull a mark far out, and the centre too.", "Densities of states are of both spins, and are converged to about 5%, except beside narrow peaks and in dips. Those at the Fermi level are averaged over about 0.1 eV, so beside a steep edge they take in its tail.", "The rest of the states lies in shells that aren't named, such as most elements' outer s, or in no orbital, as between the atoms. Most metals' empty p shells aren't projected on, so their neighbours' counts and shares take in part of that weight.", "These states are calculated without spin–orbit coupling, which would split Au 5d."], "structure": {"cell": {"a": 2.983, "b": 4.462, "c": 7.664, "beta": 95.76}, "sites": [["Nb", "2e", 0.1468, 0.25, 0.0988], ["Au", "2e", 0.7248, 0.25, 0.4238], ["Ga", "2e", 0.3601, 0.25, 0.7681]], "relaxed_in": "r²SCAN", "starting_structure": "a calculated one from the Alexandria database"}, "values": {"filled_shells": {"Nb 4d": {"electrons_per_atom": 4.3, "centre_eV": -1.99, "lower_mark_eV": -5.5, "upper_mark_eV": -0.5}, "Au 5d": {"electrons_per_atom": 9.6, "centre_eV": -4.98, "lower_mark_eV": -6.6, "upper_mark_eV": -3.0}, "Ga 4s": {"electrons_per_atom": 1.1, "centre_eV": -6.95, "lower_mark_eV": -9.2, "upper_mark_eV": -2.3}, "Ga 4p": {"electrons_per_atom": 2.3, "centre_eV": -3.41, "lower_mark_eV": -7.3, "upper_mark_eV": -0.7}}, "states_at_the_fermi_level_per_eV_per_atom": 0.35, "mean_states_per_eV_per_atom_in_ranges_from_the_fermi_level": {"−1.5 to 0 eV": 0.69, "−0.3 to 0 eV": 0.43, "0 to 0.3 eV": 0.32, "0 to 1.5 eV": 0.32}, "shares_at_the_fermi_level_percent": {"Nb 4d": 53, "Ga 4p": 24, "Au 5d": 9, "Ga 4s": 4, "the rest": 10}, "states_at_the_fermi_level_per_eV_per_atom_of_its_element": {"Nb 4d": 0.55, "Au 5d": 0.096, "Ga 4s": 0.037, "Ga 4p": 0.25}}, "ground_state": {"method": "r²SCAN", "program": "our DFT code", "energy_above_hull_meV_per_atom": 35, "magnetic_order": "none"}, "notes_on_the_results": {"notes": ["Within 1.5 eV of the Fermi level the density of states, per eV and atom and averaged over about 0.1 eV, is highest (0.98) at −1.25 eV. It stays above half of that from −2.18 to −0.23 eV, which reaches beyond those 1.5 eV. Within 1.5 eV of the Fermi level it is lowest (0.24) at +0.75 eV."]}, "run_times": {"this_property": ["Our DFT code, r²SCAN single point with density of states (6 atoms, 480 k-points, 2,970-point k-mesh for the density of states): 26 s on 16 vCPUs (AMD EPYC)."]}}